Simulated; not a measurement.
{"formula": "SrMgIn2", "space_group": "Pnma", "property": "orbital make-up of the electronic states", "method": {"name": "r²SCAN, with Löwdin's projections of the states", "program": "our DFT code", "known_error": "In our tests on 61 crystals, our DFT code and VASP agreed within 0.05 eV on a centre and 1 point on a share nine times in ten, but another choice of orbitals often changes a share by 10 to 60% of itself, and typically moves a centre by 0.1 eV, or by 0.3 for an early metal's d and 0.7 for a metal's p."}, "notes": ["Our DFT code projects the states on free atoms' orbitals, made orthogonal by Löwdin's method, and our own script averages over energy, so counts and shares are approximate.", "A shell's centre is the mean energy of the middle 80% of its filled states, over all its element's atoms, and its marks are the means around their 10% and 90% points. Its count includes its share of the bonds, so a formally empty shell has one too.", "Energies are from the Fermi level, and states are counted down to −17 eV. A shell may have gaps between its marks, so its centre is a mean and needn't be a level. Weight in a distant band can pull a mark far out, and the centre too.", "Densities of states are of both spins, and are converged to about 5%, except beside narrow peaks and in dips. Those at the Fermi level are averaged over about 0.1 eV, so beside a steep edge they take in its tail.", "The rest of the states lies in shells that aren't named, such as most elements' outer s, or in no orbital, as between the atoms. Most metals' empty p shells aren't projected on, so their neighbours' counts and shares take in part of that weight.", "The empty d shell of Sr is projected on for the shares, and not for the counts.", "The d shell of Sr is wide enough to take in part of the neighbours' states, so its weight at the Fermi level can be too high.", "These states are calculated without spin–orbit coupling, which would split In 5p."], "values": {"filled_shells": {"In 5s": {"electrons_per_atom": 1.4, "centre_eV": -5.78, "lower_mark_eV": -8.0, "upper_mark_eV": -2.4}, "In 5p": {"electrons_per_atom": 2.8, "centre_eV": -2.4, "lower_mark_eV": -5.9, "upper_mark_eV": -0.8}}, "states_at_the_fermi_level_per_eV_per_atom": 0.31, "mean_states_per_eV_per_atom_in_ranges_from_the_fermi_level": {"−1.5 to 0 eV": 0.4, "−0.3 to 0 eV": 0.23, "0 to 0.3 eV": 0.38, "0 to 1.5 eV": 0.53}, "shares_at_the_fermi_level_percent": {"In 5p": 40, "Sr 4d": 29, "In 5s": 12, "the rest": 20}, "states_at_the_fermi_level_per_eV_per_atom_of_its_element": {"Sr 4d": 0.35, "In 5s": 0.071, "In 5p": 0.25}}, "structure": {"cell": {"a": 7.824, "b": 4.928, "c": 11.583}, "sites": [["Sr", "4c", 0.214, 0.25, 0.1714], ["Mg", "4c", 0.4549, 0.25, 0.9013], ["In", "4c", 0.0726, 0.25, 0.8501], ["In", "4c", 0.2812, 0.25, 0.4641]], "relaxed_in": "r²SCAN", "starting_structure": "a calculated one from the Alexandria database"}, "ground_state": {"method": "r²SCAN", "program": "our DFT code", "energy_above_hull_meV_per_atom": 25, "magnetic_order": "none"}, "notes_on_the_results": {"notes": ["Within 1.5 eV of the Fermi level the density of states, per eV and atom and averaged over about 0.1 eV, is highest (0.73) at the lower end of that range. Within 1.5 eV of the Fermi level it is lowest (0.21) at −0.30 eV."]}, "run_times": {"this_property": ["Our DFT code, r²SCAN single point with density of states, 2 runs (16 atoms, 105 k-points, 702-point k-mesh for the density of states): 49 to 50 s each on 16 vCPUs (AMD EPYC).", "Of these, the runs added for the analysis of the shells (methods run: r²SCAN) used 13 vCPU-minutes.", "Of these, the runs added for the analysis of the Fermi level (methods run: r²SCAN) used 13 vCPU-minutes.", "A calculation may also rest on runs that weren't added for it."]}}